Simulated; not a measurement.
{"film": "amorphous La₂Si₂O₇", "guest": "Cr", "charge": "+2", "method": "Plane-wave PAW DFT in our DFT code, at Γ, in fixed periodic cells with one added atom of the guest. Many starts were proposed by a learned potential, and r²SCAN found every structure here, with a cutoff of 330 eV, coarse grids and a held total spin. Energies are single points at those structures, with a free spin and the program's search for lower electronic states, in r²SCAN, r²SCAN+rVV10 and PBEsol at 570 eV, and in HSE06 and DD-PBE0 at 510 eV. (The cutoffs are smooth, and the program's warnings quote their upper ends, 10% higher.) Another method may prefer another site, spin or path than r²SCAN's. DD-PBE0 is PBE0 with 1/ε∞ of exact exchange, here 0.31. A full shell with a wide gap was tested for a magnetic state only in r²SCAN. There is no spin–orbit coupling, and no thermal or zero-point term. A cell's highest filled and lowest empty Kohn–Sham levels are given where they lie at the guest, shifted for its images, which can put them outside the gap.", "cells": "The film is modelled by 6 periodic cells, with no surface, which were chosen from 8 for a low energy, a wide gap and few dangling bonds. First the learned potential PET-MAD-S 1.6 quenched them from the melt at a median rate of about 70 K/ps, with springs to keep hot anions from pairing. r²SCAN, in an earlier build of our DFT code, then aged each by keeping whichever of over 100 local disturbances lowered it, and r²SCAN+rVV10 relaxed it to zero stress. This record uses 2 of them.", "check_against_measurements": "This film and charge haven't been checked. In the method's main check, which it missed, singly charged ions' barriers in SiO₂ and As₂Se₃ were about a quarter too low. Six looser comparisons were from 56% too low to 31% too high, and four disputed or doubtful measurements were missed by factors of 2 to 9.", "known_errors": "Cells' barriers scatter by a median 21% of their mean. A missed chain leaves a barrier too high, and a missed site too low. Searched twice as hard from another seed, 11 barriers under 2.8 eV moved by a mean of 7% (37% at worst). Higher ones are usually too high: 11 moved by a mean of 12% (39% at worst), mostly downwards. The RPA, at r²SCAN's structures, differed from 113 full shells' barriers by a mean of 4%, and VASP's r²SCAN from 14 barriers by 1%. In cells four times as large, 9 barriers at charge +1 moved by a mean of 1.4%, and 3 other saddles weren't found again. Real films have rarer and deeper traps, and other defects, than a few small cells do.", "film_alone": {"atoms_in_a_cell": {"La": 20, "O": 70, "Si": 20}, "density_g_per_cm3": 4.71, "r²SCAN_permittivity_at_Γ_as_a_median_of_three_cells": {"static": 13.55, "optical": 3.24}, "gap_at_Γ_eV": {"r²SCAN": 4.78, "r²SCAN+rVV10": 4.72, "PBEsol": 4.19, "HSE06": 6.01, "DD-PBE0": 7.32}}, "definitions": "A cell's barrier is the highest top on the lowest chain of hops found that takes the guest from its lowest site to a site at least 10 Å away, and counts from the lowest site. The search, in r²SCAN, pulled the guest from the low sites in many directions, ran elastic bands between some of them, converged the saddles that mattered, and relaxed to both sides of each. The other methods were run only at the first site and r²SCAN's one or two highest tops, so they can miss their own highest. It's that atom's own barrier, with no field and no other defect. The charge is the whole cell's, and the barrier has no correction for its images. The film's strain energy is that of its atoms as they stand, with the guest taken away, over the untouched film. Its lasting change compares the last site with the first, each emptied and relaxed. Two of the film's atoms count as bonded up to 0.33 Å over their covalent radii's sum, unless both are Si, Ge, B or P and they share two or more N, O or C neighbours. A bond is listed as broken or made only if their distance also changes by over 0.5 Å, and a metal's contacts with metals, Si or Ge aren't listed.", "this_charge's_mean_energy_over_the_stablest_at_mid-gap_eV": {"HSE06": 0.08}, "methods_spread_percent_of_r²SCAN's": 5, "methods_agree_on_the_cells'_order": true, "by_cell": {"cell 1": {"search": "10 paths that a learned potential proposed, 1335 pulls (7 of them drawing together atoms of the film that had lost a bond) and 25 bands met 602 sites and 111 converged saddles, in 57,260 force calls, of which the last 5,586 gained little or nothing. It had gone on from a lower site that was found after it first ended.", "r²SCAN": {"lowest_site": {"film's_bonds_changed": {"broken": {"La–O": 30, "Si–O": 1}, "made": {"La–O": 29, "Si–O": 1}}, "guest's_Bader_charge_e": 1.48, "cell's_moment_μB": 4.0, "guest's_Hirshfeld_moment_μB": 3.58, "highest_filled_level": {"over_the_film's_valence_edge_eV": 1.61, "share_on_the_guest": 0.78}, "lowest_empty_level": {"over_the_film's_valence_edge_eV": 4.02, "share_on_the_guest": 0.7}, "film's_strain_energy_eV": 2.06}, "highest_top": {"distance_from_the_lowest_site_Å": 8.7, "film's_bonds_changed_since_then": {"broken": {"La–O": 4}, "made": {"La–O": 4}}, "neighbours_Å": "O 2.01, O 2.05, O 2.10, O 2.45", "guest's_Bader_charge_e": 1.45, "cell's_moment_μB": 4.0, "guest's_Hirshfeld_moment_μB": 3.62, "highest_filled_level": {"over_the_film's_valence_edge_eV": 1.11, "share_on_the_guest": 0.82}, "lowest_empty_level": {"over_the_film's_valence_edge_eV": 3.18, "share_on_the_guest": 0.68}, "film's_strain_energy_eV": 3.56, "atoms_within_3.6_Å_of_the_guest_xyz": "O -0.33 1.98 -0.06; O -1.65 0.19 -1.21; O 1.29 0.17 1.64; O 1.80 -1.63 -0.32; Si -1.54 1.82 -1.15; O -0.97 -2.39 -0.66; O -1.90 -0.13 1.90; Si 2.16 -1.02 -1.83; La 1.02 -2.19 1.94; O 0.91 -0.99 -2.86; O 2.85 0.43 -1.54; La -1.24 2.11 2.55; La -1.36 -1.64 -2.84; Si 1.91 1.31 2.72"}, "hops": [{"neighbours_at_the_top_Å": "O 1.92, O 2.04, O 2.08, O 2.27, O 2.54", "neighbours_there_Å": "O 1.97, O 2.02, O 2.04, O 2.08, O 2.38", "guest_moves_Å": 3.5, "film's_largest_move_Å": 1.0}, {"neighbours_at_the_top_Å": "O 1.95, O 2.01, O 2.05, O 2.18", "neighbours_there_Å": "O 2.00, O 2.04, O 2.04, O 2.08, O 2.34", "guest_moves_Å": 2.4, "film's_largest_move_Å": 1.3, "lesser_sites_passed": 1}, {"top_is": "the highest point of a pull or a band, as no saddle converged", "neighbours_at_the_top_Å": "O 1.93, O 1.97, O 2.00, O 2.60", "neighbours_there_Å": "O 1.98, O 2.00, O 2.01, O 2.16, O 2.30", "guest_moves_Å": 2.2, "film's_largest_move_Å": 1.1}, {"top_is": "the highest point of a pull or a band, as no saddle converged", "neighbours_at_the_top_Å": "O 2.01, O 2.05, O 2.10, O 2.45", "neighbours_there_Å": "O 2.01, O 2.04, O 2.13, O 2.13", "guest_moves_Å": 3.2, "film's_largest_move_Å": 2.3, "lesser_sites_passed": 2}, {"neighbours_at_the_top_Å": "O 2.00, O 2.08, O 2.21, O 2.40, O 2.41, O 2.41, La 3.05", "guest_moves_Å": 0.9, "film's_largest_move_Å": 1.3, "lesser_sites_passed": 1}, {"top_is": "the highest point of a pull or a band, as no saddle converged", "neighbours_at_the_top_Å": "O 1.96, O 2.05, O 2.08, O 2.08, O 2.40", "neighbours_there_Å": "O 1.98, O 2.01, O 2.05, O 2.16", "guest_moves_Å": 0.7, "film's_largest_move_Å": 1.2}], "film's_bonds_changed_at_the_end": {"broken": {"La–O": 9}, "made": {"La–O": 11}}, "lasting_change_in_the_film_eV": 2.25}}, "cell 2": {"search": "6 paths that a learned potential proposed, 249 pulls and 11 bands met 137 sites and 36 converged saddles, in 11,586 force calls, of which the last 3,671 gained little or nothing.", "r²SCAN": {"lowest_site": {"film's_bonds_changed": {"broken": {"La–O": 25}, "made": {"La–O": 21, "Si–O": 1}}, "neighbours_Å": "O 2.07, O 2.08, O 2.09, O 2.09, O 2.10", "guest's_Bader_charge_e": 1.44, "cell's_moment_μB": 4.0, "guest's_Hirshfeld_moment_μB": 3.5, "highest_filled_level": {"over_the_film's_valence_edge_eV": 2.49, "share_on_the_guest": 0.73}, "lowest_empty_level": {"over_the_film's_valence_edge_eV": 4.02, "share_on_the_guest": 0.64}}, "highest_top": {"distance_from_the_lowest_site_Å": 4.8, "film's_bonds_changed_since_then": {"broken": {"La–O": 24, "Si–O": 1}, "made": {"La–O": 25}}, "neighbours_Å": "O 1.93, O 2.02, O 2.10, O 2.35", "guest's_Bader_charge_e": 1.49, "cell's_moment_μB": 4.0, "guest's_Hirshfeld_moment_μB": 3.63, "highest_filled_level": {"over_the_film's_valence_edge_eV": 0.77, "share_on_the_guest": 0.8}, "lowest_empty_level": {"over_the_film's_valence_edge_eV": 2.5, "share_on_the_guest": 0.74}, "film's_strain_energy_eV": 3.0, "atoms_within_3.6_Å_of_the_guest_xyz": "O -1.13 -1.56 -0.05; O -1.35 1.47 -0.33; O 1.57 1.35 0.37; O 1.56 0.11 -1.76; Si 2.65 0.49 -0.56; O 0.44 -1.65 2.43; O -0.57 0.78 2.82; La -2.67 0.57 1.43; Si -1.08 -2.73 -1.22; O 3.06 -0.97 -0.06; Si -1.38 3.06 0.17; O 0.36 -2.75 -1.95; Si 1.56 2.96 0.79; Si -0.55 -0.75 3.37"}, "hops": [{"top_eV": 1.39, "neighbours_at_the_top_Å": "O 1.98, O 2.04, O 2.12, O 2.42", "next_site_eV": 0.16, "neighbours_there_Å": "O 1.98, O 2.01, O 2.02, O 2.06, O 2.42", "guest_moves_Å": 2.6, "film's_largest_move_Å": 0.5, "lesser_sites_passed": 2}, {"top_eV": 1.15, "neighbours_at_the_top_Å": "O 1.93, O 1.96, O 2.13, O 2.37, O 2.51, O 2.60", "next_site_eV": 0.66, "neighbours_there_Å": "O 1.94, O 1.97, O 2.04, O 2.08, O 2.58", "guest_moves_Å": 1.7, "film's_largest_move_Å": 1.9, "lesser_sites_passed": 3}, {"top_eV": 2.43, "neighbours_at_the_top_Å": "O 1.93, O 2.02, O 2.10, O 2.35", "guest_moves_Å": 4.5, "film's_largest_move_Å": 1.7, "lesser_sites_passed": 3}, {"top_eV": 1.44, "neighbours_at_the_top_Å": "O 1.92, O 1.96, O 1.96", "next_site_eV": 0.93, "neighbours_there_Å": "O 2.00, O 2.04, O 2.06, O 2.16, O 2.40", "guest_moves_Å": 2.7, "film's_largest_move_Å": 1.0, "lesser_sites_passed": 2}, {"top_eV": 2.28, "neighbours_at_the_top_Å": "O 1.97, O 1.99, O 2.41, O 2.57", "next_site_eV": 0.98, "neighbours_there_Å": "O 1.96, O 2.07, O 2.09, O 2.15", "guest_moves_Å": 2.7, "film's_largest_move_Å": 0.8, "lesser_sites_passed": 4}, {"top_eV": 2.4, "neighbours_at_the_top_Å": "O 1.98, O 1.99, O 2.25, O 2.37, O 2.40", "next_site_eV": 1.48, "guest_moves_Å": 3.3, "film's_largest_move_Å": 1.6, "lesser_sites_passed": 1}], "film's_bonds_changed_at_the_end": {"broken": {"La–O": 24, "Si–O": 1}, "made": {"La–O": 26}}, "lasting_change_in_the_film_eV": 0.32}}}, "doubts": ["Some of these results are doubtful; see the notes after them."], "notes_on_the_results": {"doubts": ["The highest top in cell 1 is the highest point of a pull or a band, as no saddle converged, so it's rough.", "In cell 1 the guest leaves the film damaged, so a lower way probably exists, which may be a collective one."]}, "run_times": ["further relaxations at one charge, in r²SCAN at the searches' cutoff, in our DFT code, 2 runs (111 atoms): 152 to 158 s each on one H100.", "a stretch of the search for hops, in r²SCAN at the searches' cutoff, in our DFT code, 11 runs (111 atoms): 313 to 4,227 s each on one H100.", "searches for saddles and their ends with a learned potential, and not DFT, 6 runs (111 atoms): 320 to 526 s each on one shared H100.", "saddles from proposed paths, in r²SCAN at the searches' cutoff, in our DFT code, 3 runs (111 atoms): 170 to 261 s each on one H100.", "bands that could complete a lower chain, in r²SCAN at the searches' cutoff, in our DFT code, 3 runs (111 atoms): 56 to 136 s each on one H100.", "relaxations of the film with the guest taken out, in r²SCAN at the searches' cutoff, in our DFT code, 3 runs (110 atoms): 298 to 453 s each on 4 vCPUs (AMD EPYC 9755).", "single points in r²SCAN, with the search for lower states, in our DFT code, 9 runs (110 to 111 atoms): 153 to 1,351 s each on 8 vCPUs (AMD EPYC 9755).", "single points in r²SCAN, then r²SCAN+rVV10, then PBEsol, with the search for lower states, in our DFT code, 6 runs (111 atoms): 299 to 901 s each on 8 vCPUs (AMD EPYC 9755).", "single points in HSE06, then DD-PBE0, with the search for lower states, in our DFT code, 5 runs (111 atoms): 39 to 69 s each on one H100.", "single points in HSE06, then DD-PBE0, with the search for lower states, in our DFT code (111 atoms): 1,161 s on 16 vCPUs (Intel Xeon 6975P-C)."]}